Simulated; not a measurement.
{"formula": "Ca3NiTiO6", "space_group": "R-3c", "property": "lattice thermal conductivity", "of": {"temperature_K": 300}, "method": {"name": "the phonons' Boltzmann equation with three-phonon, four-phonon and isotope scattering but none by spins, and wave-like tunnelling between branches, on forces from r²SCAN+U", "program": "The DFT code, phono3py 4.13 and FourPhonon 1.3, with our own scripts for the force constants", "known_error": "In our test of r²SCAN near 300 K on 7 crystals with such strongly damped phonons, it was typically a factor of 1.4 from the measured value, and mostly too low. None of those was a metal or a magnet, or held hydrogen."}, "notes": ["The crystal is taken as perfectly ordered, and any mixing of its elements on one kind of site, as in a solid solution, would usually lower the conductivity, and greatly if their masses differ widely.", "The conductivity is a mean over directions, for the perfect lattice as it is at 0 K, whether or not that survives to this temperature.", "The force constants were fitted to the forces in 64 randomly displaced supercells, with Born charges found by perturbation theory with PBEsol+U, on the crystal as relaxed in that, with a U of 6.2 eV on Ni.", "The forces are those of the ferromagnetic state that was calculated, at 0 K. Heat that the spins carry is left out, and so is their scattering of phonons. That scattering would lower the lattice's part, above all where the spins are disordered. In our test at 300 K, MnF₂, MnO and MnTe, and NiO and Fe₂O₃ with a U, came out at 0.7 to 1.4 times their measured conductivities, but Cr₂O₃ at 3.4 times.", "The strongest bonds set the cubic forces' share, which says little of a loosely held atom.", "The carriers' medians are weighted by the heat that each mode carries, and that of the free path needn't be the product of the other two. These medians follow whichever modes still carry the heat, so more scattering can raise them.", "Branches are counted from the lowest at each wavevector.", "The phonons' mesh has 375 wavevectors, and a listed mode's share of the heat is that of all its equivalent wavevectors together. The modes nearest Γ also stand for the longer waves that the mesh misses, so their shares, and those of the lowest frequencies, depend on the mesh.", "Tunnelling between branches is in the conductivity, and is left out of the shares of the heat and of the medians.", "The heat capacity and the diffusivity too are the vibrations' alone.", "Wavevectors q are in the reciprocal axes of the conventional cell.", "The remaining notes are on the crystal's structure and ground state.", "In our tests on oxides of divalent Mn or Ni, the gap in r²SCAN with a U was mostly too narrow, by up to 1.8 eV.", "r²SCAN+U can choose the wrong magnetic order, or give one to a crystal that really has none."], "caution": "Some of these results are doubtful; see the notes after them.", "values": {"conductivity_W_per_m_K": 2.5, "conductivity_by_axis_W_per_m_K": {"a": 2.1, "b": 2.1, "c": 3.3}, "isotopically_pure_conductivity_W_per_m_K": 2.5, "conductivity_in_100_nm_grains_W_per_m_K": 2.2, "conductivity_by_axis_within_one_100_nm_grain_W_per_m_K": {"a": 1.9, "b": 1.9, "c": 2.9}, "frequency_below_which_heat_is_carried_in_100_nm_grains_cm-1": {"50%": 75, "90%": 255}, "percent_of_heat_by_the_lowest_three_branches_in_100_nm_grains": 65, "lattice_thermal_diffusivity_mm2_per_s": 0.9, "isochoric_heat_capacity_MJ_per_m3_K": 2.81, "heat_carriers": {"median_free_path_nm": 11, "median_speed_km_per_s": 3.7, "median_lifetime_ps": 3.1, "percent_of_heat_capacity_that_carries_half_the_heat": 0.5}, "frequency_below_which_heat_is_carried_cm-1": {"50%": 70, "90%": 233}, "percent_of_heat_by_frequency_cm-1": {"0 to 50": 27, "50 to 100": 41, "100 to 150": 8, "150 to 200": 9, "200 to 250": 6, "250 to 300": 2, "300 to 350": 2, "over 350": 5}, "percent_of_heat_by_branch": {"1": 21, "2": 30, "3": 21, "4": 1, "5": 1, "6": 1, "7 to 66": 26}, "modes_that_carry_the_most_heat": [{"branch": 3, "at": "q = (1/5, 0, 0)", "equivalent_wavevectors": 6, "frequency_cm-1": 57, "speed_km_per_s": 6.3, "lifetime_ps": 5.4, "percent_of_heat": 6.2}, {"branch": 2, "at": "q = (1/5, 0, 1/5)", "equivalent_wavevectors": 6, "frequency_cm-1": 48, "speed_km_per_s": 4.6, "lifetime_ps": 12, "percent_of_heat": 5.7}, {"branch": 3, "at": "q = (0, 0, 1/5)", "equivalent_wavevectors": 2, "frequency_cm-1": 53, "speed_km_per_s": 8.3, "lifetime_ps": 10, "percent_of_heat": 5.2}, {"branch": 2, "at": "q = (1/5, 0, 0)", "equivalent_wavevectors": 6, "frequency_cm-1": 32, "speed_km_per_s": 3.9, "lifetime_ps": 11, "percent_of_heat": 4.9}, {"branch": 2, "at": "q = (0, 1/5, 1/5)", "equivalent_wavevectors": 6, "frequency_cm-1": 48, "speed_km_per_s": 4.4, "lifetime_ps": 8.7, "percent_of_heat": 3.9}, {"branch": 3, "at": "q = (0, 1/5, 1/5)", "equivalent_wavevectors": 6, "frequency_cm-1": 70, "speed_km_per_s": 6.4, "lifetime_ps": 3.2, "percent_of_heat": 3.1}, {"branch": 3, "at": "q = (1/5, 0, 1/5)", "equivalent_wavevectors": 6, "frequency_cm-1": 74, "speed_km_per_s": 6.4, "lifetime_ps": 3.1, "percent_of_heat": 3.0}, {"branch": 1, "at": "q = (1/5, 0, 0)", "equivalent_wavevectors": 6, "frequency_cm-1": 32, "speed_km_per_s": 3.7, "lifetime_ps": 7.4, "percent_of_heat": 2.9}], "heat_capacity_weighted_anharmonic_linewidth_percent_of_frequency": 5.8, "cubic_forces_at_classical_thermal_displacements_percent_of_harmonic": 15, "four_phonon_percent_of_heat_carrying_phonons_scattering": 8, "tunnelling_percent_of_conductivity": 33}, "structure": {"cell": {"a": 9.265, "c": 10.594}, "sites": [["Ca", "18e", 0.3568, 0, 0.25], ["Ni", "6a", 0, 0, 0.25], ["Ti", "6b", 0, 0, 0], ["O", "36f", 0.0315, 0.1827, 0.3897]], "relaxed_in": "r²SCAN+U (U = 2.4 eV on Ni and 1.4 eV on Ti)", "starting_structure": "a calculated one from the Materials Project"}, "ground_state": {"method": "r²SCAN+U", "program": "dft", "energy_above_hull_meV_per_atom": 68, "magnetic_order": "ferromagnetic", "kind_of_order_is_decided_in_this_method": false}, "notes_on_the_results": {"notes": ["The conductivity would be 7% higher without four-phonon scattering, and unchanged in the relaxation-time approximation.", "Our own correction for the longest sound waves, which phono3py's mesh samples poorly, gives 11% of the conductivity.", "The grains' walls are taken to scatter every phonon. The conductivity in grains includes 0.85 W/(m K) of tunnelling, which was calculated again with the walls' scattering added to the modes' widths. The values by axis within one grain include tunnelling.", "Tunnelling isn't calculated again for the mean values without four-phonon scattering and with one isotope of each element, but is held at 0.85 W/(m K).", "By the fitted force constants, the lowest optical mode at Γ is 99 cm⁻¹, with 44% of its kinetic energy on Ca, 22% on O, 21% on Ni and 13% on Ti; and the lowest mode of the waves that double the cell, at q = (0, 1/2, 1), is 82 cm⁻¹, moving the atoms mostly along c, with 50% of its kinetic energy on Ni, 29% on Ti and 14% on O. A mode can be low because its atoms are heavy, so these shares needn't show which atom is held most loosely.", "At 300 K its phonons are strongly damped. Heat then also shifts their frequencies, which is left out, and can change the value by a third or more.", "A separate calculation of its harmonic spectrum, by frozen waves, found no imaginary mode at its own wavevectors.", "The remaining notes are on the crystal's structure and ground state.", "The magnetic order is undecided, since the lowest states are too close to rank with confidence."]}, "run_times": {"this_property": ["Drawing of randomly displaced supercells: 2 s on 4 vCPUs (AMD EPYC).", "r²SCAN+U single point, 68 runs (spin-polarised): from 16 s (66 atoms, 4 k-points) to 1.7 min (110 atoms, 2×2×2 k-mesh) on 16 vCPUs, summing to 48 min.", "PBEsol+U single point, 9 runs (22 atoms, spin-polarised): from 16 s to 2.3 min (both of those: 54 k-points) on 4 vCPUs, summing to 9.0 min.", "PBEsol+U search for the lowest filling of the orbitals, 2 runs (22 atoms, 3×3×3 k-mesh, spin-polarised, light settings): 26 s to 1.9 min each on 4 vCPUs (Intel Xeon).", "PBEsol+U relaxation (22 atoms, 54 k-points, spin-polarised, 6 steps): 18 s on 16 vCPUs (AMD EPYC).", "PBEsol+U single point with band energies, 4 runs (22 atoms, 175 k-points, spin-polarised): from 13 s (bands at 19 k-points) to 19 s (bands at 25 k-points) on 16 vCPUs (AMD EPYC), summing to 67 s.", "PBEsol+U DFPT permittivity and Born charges with their ground state (22 atoms, 54 k-points, further k-points of its own for the field's response, spin-polarised): 52 s on 16 vCPUs (AMD EPYC).", "phono3py and FourPhonon, phonon Boltzmann transport with three-phonon scattering and randomly sampled four-phonon processes, after a fit of force constants to given forces (22 atoms, 375 three-phonon q-points): 4.9 min on 16 vCPUs (AMD EPYC).", "Together these used 16 vCPU-hours."]}}